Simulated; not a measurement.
{"formula": "Cu2CoTi3S8", "space_group": "R-3m", "property": "magnetic moments under pressure", "method": {"name": "r²SCAN, from cells of slightly less and more volume with the shape and atoms relaxed, at 0 K", "program": "dft", "known_error": "In our tests of r²SCAN on three strongly magnetic metals, the net moment's fall with pressure was within 12% of the measured one in two of them, but three times too small in YFe₂, and in 29 crystals whose d ln m/d ln V was 1 or more, another meta-GGA found no magnetic order in half, and typically differed by a factor of two in the rest."}, "notes": ["The remaining notes are on the crystal's structure and ground state.", "Without a U, r²SCAN can turn an insulating sulfide or selenide with moments into a metal, as r²SCAN did GaV₄S₈ in our tests, though most such metals had no gap in HSE06 either.", "r²SCAN can give a metal moments that are too large, or that the real one lacks, and can choose the wrong order."], "values": {"log_moment_slope_with_log_volume": 3.38, "hydrostatic_bulk_modulus_GPa": 99.8}, "structure": {"cell": {"a": 6.967, "c": 17.226}, "sites": [["Cu", "6c", 0, 0, 0.3764], ["Co", "3a", 0, 0, 0], ["Ti", "9d", 0.5, 0, 0.5], ["S", "6c", 0, 0, 0.2461], ["S", "18h", 0.1557, 0.8443, 0.0823]], "relaxed_in": "r²SCAN", "starting_structure": "a calculated one from the Materials Project"}, "ground_state": {"method": "r²SCAN", "program": "dft", "energy_above_hull_meV_per_atom": 25, "magnetic_order": "ferromagnetic"}, "notes_on_the_results": {"notes": ["With 2% less and more volume (steps of 0.02 in ln V), and the shape and atoms relaxed, in the same magnetic order, the pressure changes by +2.08 and −1.91 GPa, which is a bulk modulus of 99.8 GPa. Each 1% of volume changes a by 0.36% and c by 0.29%.", "The integral of the spin density's size, which is 0.12 μB per atom, changes by −7.72% when squeezed and by +5.79% when stretched, so d ln m/d ln V is 3.38. The net moment changes by −0.054 and +0.032 μB per formula unit."]}, "run_times": {"this_property": ["r²SCAN relaxation in a fixed cell, 5 runs (14 atoms, 7×7×7 k-mesh, spin-polarised): from 17 s (1 step) to 30 s (4 steps) on 16 vCPUs (AMD EPYC), summing to 1.9 min."]}}